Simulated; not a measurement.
{"material": "AlN with Y on 25% of the cation sites, with the dopants filling adjacent basal planes in turn, stress-free", "series": ["AlN with 12 Y on cation sites, in a cell of 48 formula units, stress-free: the dopants' arrangement changes", "AlN with 12 X on cation sites, in a cell of 48 formula units, with the dopants filling adjacent basal planes in turn, stress-free: the element X changes", "AlN with n Y on cation sites, in a cell of 48 formula units, with the dopants filling adjacent basal planes in turn, stress-free: the number n changes"], "method": "Plane-wave PAW DFT in our DFT code, with static nuclei, in a neutral periodic cell of 48 formula units, Al36Y12N48. Structures were searched with the learned potential PET-MAD, which also proposed the steps, and relaxed on r²SCAN+rVV10's forces at the k-point (¼, ¼, ¼). Values in r²SCAN, PBEsol and LDA are each relaxed again in that functional, on its own lattice, and HSE06's are single points on the r²SCAN+rVV10 structures. Energies, gaps and charges are taken on four k-points that include Γ, after a search for lower electronic states, which also tries spin in the main method, and in the others if the gap is narrow. A gap is between the last filled and the first empty level there, a defect's included. The smooth cutoff is centred at 570 eV, or 510 eV in HSE06. The cell's size and c/a are free, and it keeps its hexagonal shape. Coordinations are Hoppe's effective ones, with their weighted bond lengths. The dopants' and vacancies' sites aren't searched again in the reversed state, so it can differ in energy. Uniform reversal is a climbing elastic band on which the columns of atoms along c are held in step. The atoms are otherwise free. A barrier is its top over the starting state. That top wasn't tested for a second unstable direction, so a lower way may lie beside it. The polarisation is half the charge that a reversal moves along c, by Berry phases. Those phases, and the images' and the reversed state's energies, are at (¼, ¼, ¼). The steepest slope is the field along c at which the band's own path would run downhill throughout. Nothing is relaxed in a field, so it only estimates the intrinsic coercive field. Real films switch by nuclei and moving walls, at lower fields. The free path holds no atoms, and its barrier depends on the cell's size. It was searched with PET-MAD, on which its way between the saddles rests. The other methods have only the saddle that is highest in the main one.", "known_errors": ["The checks against measurements give mean differences, for r²SCAN+rVV10 unless another method is named. Our marks were set beforehand. A value's is in brackets, and changes between compositions or stresses have to be within 50% of their size, with 80% going the right way.", "The polarisation, against the remanent one of AlScN, AlBN, AlYN, AlGdN, GaScN and ZnMgO films: 7% off on 15 values (mark 10%); the changes are 37% off; 6 of 6 go the right way. This met our marks.", "The steepest slope of a uniform reversal's energy against its polarisation, in stress-free cells, against alloy films' coercive fields: 4.0 times as large on 9 values (mark 50%). This missed our marks. In clamped AlScN it's 6 times. Films switch by nuclei and moving walls.", "That slope's relative changes, against those of coercive fields: the changes are 39% off; 12 of 14 go the right way. This met our marks.", "Barriers have no measured values. Other dopants weren't checked, nor the effects of vacancies.", "VASP's r²SCAN+rVV10 differs by 1% on 6 barriers (of 228 meV per formula unit on average).", "In undoped crystals, on 24 barriers (of 409 meV per formula unit on average), the differences from the RPA are 3% for r²SCAN+rVV10, 4% for r²SCAN, 8% for PBEsol, 4% for LDA and 2% for HSE06.", "The free path is searched twice, the second time harder, and the lower sound one is kept. ", "Our DFT code warns that the Berry phases' mesh is coarse, but 2×2×4 k-points changed 7 polarisations by 0.2% at most.", "Another quasi-random arrangement of the dopants changed 12 uniform barriers by 4% on average, and 19 meV per formula unit at most."], "starting_state": {"r²SCAN+rVV10": {"a_A": 3.245, "c_A": 5.302, "c_over_a": 1.634, "mean_u": 0.3777, "least_and_most_buckling_of_a_column_A": [0.53, 0.77], "volume_per_cation_site_A3": 24.18, "by_element": {"Y": {"coordination": 3.7, "bond_A": 2.144, "bader_charge_e": 1.84}, "Al": {"coordination": 4.0, "bond_A": 1.931, "bader_charge_e": 2.49}, "N": {"coordination": 3.7, "bond_A": 1.964, "bader_charge_e": -2.32}}}, "gap_eV": {"r²SCAN+rVV10": 2.79, "HSE06": 3.46}}, "uniform_reversal": {"by the layered hexagonal structure": {"motion": "Each buckled layer flattens, and buckles the other way.", "barrier_meV_per_formula_unit": {"r²SCAN+rVV10": 317.2, "r²SCAN": 322.9, "PBEsol": 260.5, "LDA": 270.7, "HSE06": 293.9}, "polarisation_uC_per_cm2": {"r²SCAN+rVV10": 120.8, "r²SCAN": 120.4, "PBEsol": 119.1, "LDA": 121.2}, "steepest_slope_as_a_field_there_and_back_MV_per_cm": {"r²SCAN+rVV10": [37.1, 37.2], "r²SCAN": [37.6, 37.8], "PBEsol": [31.2, 31.3], "LDA": [32.4, 32.3]}, "reversed_state's_energy_meV_per_formula_unit": {"r²SCAN+rVV10": 0.1, "r²SCAN": 0.1, "PBEsol": 0.0, "LDA": 0.1}, "r²SCAN+rVV10": {"anions'_mean_travel_against_the_cations_A": 1.297, "effective_charge_of_an_anion_over_that_travel_e": -2.81, "images": {"charge_switched_uC_per_cm2": [0.0, 6.1, 15.6, 28.5, 44.4, 62.2, 81.8, 101.0, 120.8, 155.5, 178.3, 197.2, 213.1, 226.0, 235.5, 241.6], "energy_meV_per_formula_unit": [0.0, 21.4, 74.8, 141.2, 203.7, 253.4, 290.4, 310.6, 316.8, 295.9, 255.9, 203.7, 141.2, 74.7, 21.3, 0.1], "largest_force_left_eV_per_A": 0.05}}, "top": {"r²SCAN+rVV10": {"a_A": 3.587, "c_A": 4.266, "c_over_a": 1.189, "mean_u": 0.5, "least_and_most_buckling_of_a_column_A": [0.0, 0.0], "volume_per_cation_site_A3": 23.77, "by_element": {"Y": {"coordination": 4.4, "bond_A": 2.127, "bader_charge_e": 1.95}, "Al": {"coordination": 4.6, "bond_A": 2.035, "bader_charge_e": 2.48}, "N": {"coordination": 4.5, "bond_A": 2.056, "bader_charge_e": -2.35}}}, "gap_eV": {"r²SCAN+rVV10": 1.83, "HSE06": 2.58}}}}, "lowest_free_path_found": {"search": "PET-MAD relaxed 10 paths, towards 1 reversed state. The one that was kept, by its r²SCAN+rVV10 top, began as the route by the layered hexagonal structure, taken by single columns. It has 13 high summits in PET-MAD, of which r²SCAN+rVV10 refined 2.", "barrier_meV_per_formula_unit": {"r²SCAN+rVV10": 37.7, "r²SCAN": 36.7, "PBEsol": 35.2, "LDA": 37.0, "HSE06": 35.0}, "PET-MAD": {"deepest_well_on_the_way_under_both_polar_states_meV_per_formula_unit": 37}, "r²SCAN+rVV10": {"barrier_eV_per_cell": 1.81, "barrier_over_the_lowest_uniform_one": 0.12, "columns_at_the_top": {"under a fifth of the way": 0, "on their way": 2, "over four fifths of the way": 22}}, "top": {"r²SCAN+rVV10": {"a_A": 3.25, "c_A": 5.314, "c_over_a": 1.635, "mean_u": 0.6138, "least_and_most_buckling_of_a_column_A": [-0.79, 0.05], "volume_per_cation_site_A3": 24.3, "by_element": {"Y": {"coordination": 3.7, "bond_A": 2.143, "bader_charge_e": 1.85}, "Al": {"coordination": 4.0, "bond_A": 1.93, "bader_charge_e": 2.49}, "N": {"coordination": 3.7, "bond_A": 1.964, "bader_charge_e": -2.33}}}, "gap_eV": {"r²SCAN+rVV10": 2.72, "HSE06": 3.41}}}, "changes": {"from": "AlN with Y on 25% of the cation sites, stress-free", "the barrier to uniform reversal by the layered hexagonal structure, in meV per formula unit": {"r²SCAN+rVV10": 83.0, "r²SCAN": 81.1, "PBEsol": 71.8, "LDA": 80.0, "HSE06": 67.4, "methods_agree_on_the_sign": "yes"}, "the barrier on the lowest free path found, in meV per formula unit": {"r²SCAN+rVV10": -20.7, "r²SCAN": -16.9, "PBEsol": -24.3, "LDA": -25.9, "HSE06": -17.9, "methods_agree_on_the_sign": "yes"}, "the polarisation that reverses by the layered hexagonal structure, in μC/cm²": {"r²SCAN+rVV10": 8.6, "r²SCAN": 8.2, "PBEsol": 8.1, "LDA": 8.7, "methods_agree_on_the_sign": "yes"}}, "r²SCAN+rVV10_structure_at_the_top_by_the_layered_hexagonal_structure": {"cell_A": [[10.761, 0.0, 0.0], [0.0, 12.426, 0.0], [0.0, 0.0, 8.533]], "fractional_positions": {"Y": "0.0000 0.0000 0.9694; 0.1667 0.2500 0.9694; 0.0000 0.5000 0.9694; 0.1667 0.7500 0.9694; 0.3334 0.0000 0.9694; 0.5000 0.2500 0.9694; 0.3334 0.5000 0.9694; 0.5000 0.7500 0.9694; 0.6667 0.0000 0.9694; 0.8334 0.2500 0.9694; 0.6667 0.5000 0.9694; 0.8334 0.7500 0.9694", "Al": "0.0000 0.1667 0.2414; 0.1667 0.4167 0.2414; 0.0000 0.0000 0.4694; 0.1667 0.2500 0.4694; 0.0000 0.1667 0.6974; 0.1666 0.4167 0.6974; 0.0000 0.6667 0.2414; 0.1667 0.9167 0.2414; 0.0000 0.5000 0.4694; 0.1667 0.7500 0.4694; 0.0000 0.6667 0.6974; 0.1667 0.9167 0.6974; 0.3333 0.1667 0.2414; 0.5000 0.4167 0.2414; 0.3333 0.0000 0.4694; 0.5000 0.2500 0.4694; 0.3333 0.1667 0.6974; 0.5000 0.4167 0.6974; 0.3333 0.6667 0.2414; 0.5000 0.9167 0.2414; 0.3333 0.5000 0.4694; 0.5000 0.7500 0.4694; 0.3333 0.6667 0.6974; 0.5000 0.9167 0.6974; 0.6667 0.1667 0.2414; 0.8334 0.4167 0.2414; 0.6667 0.0000 0.4694; 0.8333 0.2500 0.4694; 0.6666 0.1667 0.6974; 0.8333 0.4167 0.6974; 0.6667 0.6667 0.2414; 0.8333 0.9167 0.2414; 0.6667 0.5000 0.4694; 0.8333 0.7500 0.4694; 0.6666 0.6667 0.6974; 0.8333 0.9167 0.6974", "N": "0.0000 0.0000 0.2436; 0.1667 0.2500 0.2436; 0.0000 0.1667 0.4694; 0.1667 0.4167 0.4694; 0.0000 0.0000 0.6953; 0.1667 0.2500 0.6953; 0.0000 0.1667 0.9694; 0.1666 0.4167 0.9694; 0.0000 0.5000 0.2436; 0.1667 0.7500 0.2436; 0.0000 0.6667 0.4694; 0.1667 0.9167 0.4694; 0.0000 0.5000 0.6953; 0.1667 0.7500 0.6953; 0.0000 0.6667 0.9694; 0.1666 0.9167 0.9694; 0.3334 0.0000 0.2436; 0.5000 0.2500 0.2436; 0.3333 0.1667 0.4694; 0.5000 0.4167 0.4694; 0.3333 0.0000 0.6953; 0.5000 0.2500 0.6953; 0.3333 0.1667 0.9694; 0.5000 0.4167 0.9694; 0.3334 0.5000 0.2436; 0.5000 0.7500 0.2436; 0.3333 0.6667 0.4694; 0.5000 0.9167 0.4694; 0.3333 0.5000 0.6953; 0.5000 0.7500 0.6953; 0.3333 0.6667 0.9694; 0.5000 0.9167 0.9694; 0.6667 0.0000 0.2436; 0.8334 0.2500 0.2436; 0.6667 0.1667 0.4694; 0.8333 0.4167 0.4694; 0.6667 0.0000 0.6953; 0.8333 0.2500 0.6953; 0.6666 0.1667 0.9694; 0.8333 0.4167 0.9694; 0.6667 0.5000 0.2436; 0.8334 0.7500 0.2436; 0.6667 0.6667 0.4694; 0.8333 0.9167 0.4694; 0.6667 0.5000 0.6953; 0.8333 0.7500 0.6953; 0.6666 0.6667 0.9694; 0.8333 0.9167 0.9694"}}, "run_times": ["one route's r²SCAN+rVV10 relaxations and elastic bands in our DFT code, with starts and steps from PET-MAD (96 atoms): 912 s on 4 vCPUs (AMD EPYC).", "a search for paths with PET-MAD, and its r²SCAN+rVV10 saddles in our DFT code (96 atoms): 3,332 s on 8 vCPUs (AMD EPYC).", "a search for paths with PET-MAD, and its r²SCAN+rVV10 saddles in our DFT code (96 atoms): 8,165 s on 16 vCPUs (AMD EPYC 9755).", "r²SCAN+rVV10 single points in our DFT code, with a search for lower electronic states and Bader charges (96 atoms): 645 s on 8 vCPUs (AMD EPYC 9755).", "the phases, bands and saddle relaxed again in r²SCAN, in our DFT code, with steps from PET-MAD (96 atoms): 460 s on 8 vCPUs (AMD EPYC 9755).", "r²SCAN single points in our DFT code, with a search for lower electronic states (96 atoms): 301 s on 8 vCPUs (AMD EPYC 9755).", "the phases, bands and saddle relaxed again in PBEsol, in our DFT code, with steps from PET-MAD (96 atoms): 564 s on 8 vCPUs (AMD EPYC 9755).", "PBEsol single points in our DFT code, with a search for lower electronic states (96 atoms): 70 s on 8 vCPUs (AMD EPYC 9755).", "the phases, bands and saddle relaxed again in LDA, in our DFT code, with steps from PET-MAD (96 atoms): 368 s on 8 vCPUs (AMD EPYC 9755).", "LDA single points in our DFT code, with a search for lower electronic states (96 atoms): 68 s on 8 vCPUs (AMD EPYC 9755).", "HSE06 single points in our DFT code, with a search for lower electronic states (96 atoms): 33 s on one H100.", "r²SCAN+rVV10 single points in our DFT code, with a search for lower electronic states and Berry phases (96 atoms): 325 s on 8 vCPUs (AMD EPYC).", "r²SCAN single points in our DFT code, with a search for lower electronic states and Berry phases (96 atoms): 546 s on 8 vCPUs (AMD EPYC 9755).", "PBEsol single points in our DFT code, with a search for lower electronic states and Berry phases (96 atoms): 165 s on 8 vCPUs (AMD EPYC 9755).", "LDA single points in our DFT code, with a search for lower electronic states and Berry phases (96 atoms): 99 s on 8 vCPUs (AMD EPYC 9755)."]}